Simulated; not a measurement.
{"formula": "Mg2V2O7", "space_group": "C2/c", "property": "Seebeck coefficient against doping and temperature", "of": {"carriers": "electrons"}, "method": {"name": "Boltzmann equation at a constant relaxation time, on r²SCAN's bands with spin–orbit coupling", "program": "The DFT code and BoltzTraP2 26.3.1", "known_error": "In our only tests with gaps over 1 eV in r²SCAN, on three oxides and TiCoSb, whose gaps reach 2.2 eV, it fell short of all 14 measured coefficients, typically by a third. Our checks add no k-points between the lines that a note describes, so a value can occasionally be off by several times what they show, above all where many bands cross near an edge, as in a supercell."}, "notes": ["Each mass is that of one parabolic band with as many electrons and the same conductivity or Seebeck coefficient.", "The values without an axis are for grains of all orientations side by side. In so low a symmetry the axes are the conductivity's principal ones, which are found anew at each doping and temperature.", "While one sign of carrier conducts, the coefficient depends on how the relaxation time changes with energy, and not on its length. The second set of values has scattering in proportion to the density of states, which in doped crystals missed measurements by more, nearly always falling short, and sometimes had the wrong sign.", "Doping only moves the Fermi level in the static crystal's bands, which is crude at 10²¹ per cm³. Phonon drag and polarons are left out, and whether the crystal can be so doped or so heated isn't calculated.", "The remaining notes are on the crystal's structure and ground state.", "In our tests on thirteen oxides of pentavalent V, the gap in r²SCAN was from 13% narrower than the measured one to 30% wider, and more often wider."], "caution": "Some of these results are doubtful; see the notes after them.", "structure": {"cell": {"a": 7.51, "b": 8.291, "c": 10.124, "beta": 111.64}, "sites": [["Mg", "8f", 0.1764, 0.0742, 0.4792], ["V", "8f", 0.2413, 0.2609, 0.7926], ["O", "4e", 0, 0.6781, 0.25], ["O", "8f", 0.1112, 0.094, 0.1042], ["O", "8f", 0.2203, 0.2638, 0.3628], ["O", "8f", 0.2221, 0.4105, 0.1177]], "relaxed_in": "r²SCAN", "starting_structure": "a guess, made by putting other elements into another crystal's structure, and relaxing or resizing it with learned potentials"}, "values": {"net_doping_per_cm3": [1e+18, 1e+19, 1e+20, 1e+21], "seebeck_coefficient_microvolt_per_K": {"300 K": [-731, -533, -335, -141], "600 K": [-790, -591, -393, -195], "900 K": [-820, -622, -423, -224]}, "seebeck_coefficient_with_scattering_by_density_of_states_microvolt_per_K": {"300 K": [-698, -500, -303, -113], "600 K": [-759, -561, -362, -164], "900 K": [-795, -597, -398, -199]}, "seebeck_coefficient_by_axis_microvolt_per_K": {"best conducting": {"300 K": [-739, -541, -343, -150], "600 K": [-794, -596, -397, -198], "900 K": [-820, -621, -423, -223]}, "second": {"300 K": [-724, -526, -327, -129], "600 K": [-783, -585, -386, -189], "900 K": [-819, -620, -422, -224]}, "third": {"300 K": [-709, -510, -313, -125], "600 K": [-783, -584, -386, -192], "900 K": [-826, -628, -430, -234]}}, "conductivity_over_relaxation_time_1e18_per_ohm_m_s": {"300 K": [0.0057, 0.057, 0.56, 5.1], "600 K": [0.0038, 0.038, 0.38, 3.4], "900 K": [0.0026, 0.026, 0.26, 2.4]}, "conductivity_over_relaxation_time_by_axis_1e18_per_ohm_m_s": {"best conducting": {"300 K": [0.0094, 0.094, 0.93, 8.7], "600 K": [0.0067, 0.067, 0.66, 6.1], "900 K": [0.0046, 0.046, 0.46, 4.3]}, "second": {"300 K": [0.006, 0.06, 0.6, 5.3], "600 K": [0.0038, 0.038, 0.38, 3.4], "900 K": [0.0026, 0.026, 0.25, 2.3]}, "third": {"300 K": [0.0016, 0.016, 0.15, 1.2], "600 K": [0.00092, 0.0092, 0.091, 0.8], "900 K": [0.00064, 0.0063, 0.063, 0.58]}}, "fermi_level_above_the_conduction_band_bottom_eV": {"300 K": [-0.16, -0.1, -0.04, 0.03], "600 K": [-0.38, -0.26, -0.14, -0.01], "900 K": [-0.62, -0.44, -0.26, -0.08]}, "conductivity_mass_in_electron_masses": {"300 K": [5.0, 5.0, 5.0, 5.6], "600 K": [7.4, 7.4, 7.5, 8.2], "900 K": [11, 11, 11, 12]}, "seebeck_mass_in_electron_masses": {"300 K": [6.3, 6.3, 6.2, 5.6], "600 K": [5.0, 5.0, 4.9, 4.6], "900 K": [4.2, 4.2, 4.2, 3.9]}, "highest_power_factor_over_relaxation_time_1e10_W_per_m_K2_s": {"300 K": 11, "600 K": 13, "900 K": 12}, "doping_at_that_power_factor_per_cm3": {"300 K": 6e+20, "600 K": 1e+21, "900 K": 1e+21}, "seebeck_coefficient_at_that_power_factor_microvolt_per_K": {"300 K": -179, "600 K": -195, "900 K": -224}, "gap_of_these_bands_eV": 3.51}, "ground_state": {"method": "r²SCAN", "program": "dft", "energy_above_hull_meV_per_atom": 9, "magnetic_order": "none"}, "notes_on_the_results": {"notes": ["The bands have a gap of 3.51 eV, against a gap of 3.51 eV without spin–orbit coupling.", "Within 0.3 eV of their bottom, the conduction bands have minima at the zone-boundary point k = (0.5, 0.5, 0) (2 valleys), at the zone-boundary point k = (0.5, 0.5, −0.5) (2 valleys, 0.10 eV higher), at a point near k = (0.58, 0, −0.46) (2 valleys, 0.18 eV higher) and at the zone-boundary point k = (0, 0, 0.5) (one valley, 0.28 eV higher). Here k is in the reciprocal axes of the conventional cell. Valleys with a barrier of under 15 meV between them count as one. Where two bands cross, the interpolation can make the crossing look like a valley.", "The sums count the calculated bands' states within 1.2 eV of the band edges, with BoltzTraP2's limit on the Fermi function's argument (fd._FD_XMAX) set to 60. For the second set, our script finds the mean squared velocity at each energy in bins of 0.005 meV, on up to eight randomly shifted k-meshes.", "BoltzTraP2 interpolated the bands from 172 k-points that symmetry leaves distinct, and misses further points near the edges by about 2 meV. The crystal's lattice planes lie up to 9.4 Å apart, so each k-point near a band edge was put on a line of 12 across the zone, at right angles to those planes. As a check, the sums were repeated with lines of half as many, and with a Fourier series that is smoother from one line to the next, each time with other random shifts. That changes the given tables of Seebeck coefficients and conductivities by 4% or less, with a coefficient's size taken as at least 86 μV/K and at most 500.", "The highest power factor is sought among the dopings of 10¹⁷ to 10²¹ per cm³ that give the coefficient the carriers' own sign, and leave the Fermi level within 0.5 eV of the gap. At 600 and 900 K it is still rising at one of those limits.", "The remaining notes are on the crystal's structure and ground state.", "The crystal lies 9 meV per atom above another structure of this formula, a measured one (COD 9009746) in space group P2_1/c."]}, "run_times": {"this_property": ["r²SCAN+SOC single point with band energies (22 atoms, 30 k-points, bands at 44 k-points): 14 s on 16 vCPUs (AMD EPYC).", "r²SCAN+SOC single point with band energies (22 atoms, 30 k-points, bands at 40 k-points): 64 s on 4 vCPUs (Intel Xeon).", "r²SCAN+SOC single point with band energies (22 atoms, 30 k-points, bands at 134 k-points): 2.0 min on 16 vCPUs (Intel Xeon).", "BoltzTraP2, band interpolation and Boltzmann transport, 3 runs (22 atoms, 22 bands): from 16 s (88 irreducible k-points) to 21 s (172 irreducible k-points) on 4 vCPUs (AMD EPYC), summing to 58 s.", "BoltzTraP2, band interpolation and search for valleys (22 atoms, 22 bands, 44 irreducible k-points): 3 s on 4 vCPUs (AMD EPYC).", "Together these used 44 vCPU-minutes."]}}